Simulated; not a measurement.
{"formula": "Pd3Ag4Au", "space_group": "Immm", "property": "electric field gradients and quadrupole couplings", "method": {"name": "r²SCAN", "program": "our DFT code", "known_error": "These runs use's own PAW data, which differ from the ground state's."}, "notes": ["The gradients are for atoms at rest. Vzz is the tensor's principal value of largest size. A coupling is the size of eQVzz/h, for the isotope's tabulated quadrupole moment Q (Stone, IAEA, INDC(NDS)-0833, 2021). A site's number counts its element's sites in the structure's order.", "Spin–orbit coupling is left out, which can move the gradients at and beside Au. In our tests it moved some heavy elements' by next to nothing, and Bi's in Bi₂Se₃ by over half."], "values": {"sites": {"Pd1": {"Vzz_1e21_V_per_m2": 2.18, "asymmetry": 0.74, "isotope": "105Pd", "quadrupole_coupling_size_MHz": 34.7, "highest_NQR_line_MHz": 9.59}, "Pd2": {"Vzz_1e21_V_per_m2": null}, "Ag1": {"Vzz_1e21_V_per_m2": -3.32, "asymmetry": 0.65}, "Ag2": {"Vzz_1e21_V_per_m2": -2.98, "asymmetry": 0.26}, "Au": {"Vzz_1e21_V_per_m2": 8.8, "asymmetry": 0.49, "Vzz_axis": "along c", "isotope": "197Au", "quadrupole_coupling_size_MHz": 116, "highest_NQR_line_MHz": 60.5}}}, "structure": {"cell": {"a": 3.042, "b": 4.647, "c": 18.594}, "sites": [["Pd", "2a", 0, 0, 0], ["Pd", "4i", 0, 0, 0.2487], ["Ag", "4j", 0.5, 0, 0.1254], ["Ag", "4j", 0.5, 0, 0.372], ["Au", "2c", 0.5, 0.5, 0]], "relaxed_in": "r²SCAN", "starting_structure": "a calculated one from the Alexandria database"}, "ground_state": {"method": "r²SCAN", "program": "our DFT code", "energy_above_hull_meV_per_atom": 46, "magnetic_order": "none"}, "notes_on_the_results": {"notes": ["In 10²¹ V/m², Vzz comes out as −0.62 (asymmetry 0.33) at Pd2. That isn't given as a value, since it changes much with the k-points.", "By Löwdin's projections in our DFT code, Au's d orbitals hold 9.77 electrons, and dxy + dx²−y² − (dxz + dyz)/2 − dz² is −0.02, with z along the axis of Vzz. These counts move charge from anions to cations, so they compare only between sites with like neighbours, and to about 0.03 electron. A positive imbalance makes Vzz more positive, but uneven p orbitals, which aren't counted, often outweigh it.", "The gradient at Pd1 is what is left of large parts that cancel. In our repeats of gradients over 0.3 × 10²¹ V/m² that passed our other checks, our DFT code's and VASP's sizes differed by over a quarter at 3 of 36 sites of Pd.", "The gradient at Au is less sure than the known error says. Those of linear gold(I) were 11 to 38% too small, and those of square-planar gold(III) up to 1.9 mm/s off, most of all where the measured one is near zero.", "At Pd1, Ag1 and Ag2, a coarser mesh of k-points may change the gradient by up to a quarter, or by 0.04 × 10²¹ V/m² where it is small."]}, "run_times": {"this_property": ["Our DFT code, r²SCAN single point with electric field gradients (8 atoms, 3,240 k-points): 3.8 min on 4 vCPUs (Intel Xeon).", "Our DFT code, r²SCAN single point with electric field gradients on a coarser k-mesh as a check (8 atoms, 1,728 k-points): 2.7 min on 4 vCPUs (Intel Xeon).", "Our DFT code, r²SCAN single point (8 atoms, 784 k-points): 40 s on 4 vCPUs (AMD EPYC).", "Together these used 29 vCPU-minutes."]}}